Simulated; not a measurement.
{"material": "amorphous SiTiO₄ on 4H-SiC", "family": "amorphous insulators on GaN and silicon carbide", "design": {"channel": "4H-SiC", "host": "Si", "guest": "Ti", "share": 0.5, "nitrogen": 0}, "what": "one cell of amorphous SiTiO₄", "formula": "Ti18O72Si18", "method": "Quenched from the melt with the learned potential PET-MAD, which also gave the vibrations, and relaxed with its cell in r²SCAN (our DFT code). The gap with vibrations is from one snapshot, so its difference from the gap at rest is noisy. A gap is at Γ. It passes over one filled level for every 20 anions, and up to as many empty ones that are spread over fewer than ten atoms. The optical permittivity is from r²SCAN in VASP.", "check_against_measurements": {"summary": "Barriers for holes were compared with 18 photoemission values from three groups, mostly of simple oxides on GaN. A change of insulator within one group's values was 0.63 eV off, against 1.03 eV for predicting no change, but among the metal oxides alone it was hardly better than predicting no change. Barriers for electrons failed the same check (1.6 eV off, no better than no change), and oxynitrides, the interface's own dipole and the other properties are unchecked.", "properties": {"barrier for holes": {"bar": "missed, with an error in a change of 0.63 eV, where 0.5 was allowed and predicting no change gives 1.03", "least_change_taken_as_resolved": "0.65 eV"}}, "failed": {"barrier for electrons": "an error in a change of 1.63 eV, against a bar of 0.50 and 1.60 for predicting no change"}}, "caveats": ["The hybrid's gaps of these glasses can miss those of real films by about 2 eV either way. Silica's is 9.9 eV against a measured 8.9 (Afanas'ev and Stesmans, 2000), and MgO's barriers on GaN are 2.3 eV for holes and 0.1 for electrons, against a measured 1.2 and 2.8 (Supardan and colleagues, 2019)."], "caution": "Some of these results are doubtful; see the notes after them.", "quench_ps": 13.8, "partly_crystallised": false, "density_g_cm3": 2.595, "optical_permittivity_zz": 2.898, "gap_ev": {"r2scan": 3.753, "hse06": 5.182, "dielectric_dependent_pbe0": 6.914, "dielectric_dependent_pbe0_with_vibrations": 6.454}, "cations": {"Si": {"anions_around": 4.0, "median_bond_angstrom": 1.622}, "Ti": {"anions_around": 4.667, "median_bond_angstrom": 1.836}}, "largest_force_left_ev_angstrom": 0.051, "structure_from_learned_potential": {"lattice_angstrom": [[11.811, 0.0, 0.0], [0.0, 11.811, 0.0], [0.0, 0.0, 11.811]], "sites_fractional": [["O", 0.9474, 0.4137, 0.5122], ["Si", 0.9776, 0.7651, 0.1267], ["O", 0.1089, 0.6678, 0.6224], ["O", 0.0647, 0.3086, 0.8807], ["Ti", 0.363, 0.722, 0.0886], ["Si", 0.2137, 0.2262, 0.6729], ["O", 0.6956, 0.3754, 0.0905], ["O", 0.8582, 0.9461, 0.3788], ["Si", 0.0261, 0.1142, 0.0742], ["O", 0.519, 0.7457, 0.0539], ["O", 0.5335, 0.6574, 0.4115], ["O", 0.6394, 0.7965, 0.2594], ["Ti", 0.5922, 0.3921, 0.633], ["O", 0.8558, 0.83, 0.1395], ["O", 0.6657, 0.846, 0.5367], ["O", 0.0436, 0.815, 0.2382], ["Si", 0.6419, 0.6769, 0.3276], ["Si", 0.7545, 0.7377, 0.5344], ["O", 0.5236, 0.9781, 0.3695], ["O", 0.8343, 0.2136, 0.5685], ["O", 0.8397, 0.3252, 0.8675], ["O", 0.2508, 0.3379, 0.7488], ["O", 0.8299, 0.2995, 0.3619], ["O", 0.4813, 0.885, 0.8366], ["O", 0.4739, 0.4615, 0.0557], ["Si", 0.3294, 0.1651, 0.4422], ["Ti", 0.0302, 0.6121, 0.7429], ["O", 0.7301, 0.0833, 0.7102], ["O", 0.1559, 0.4751, 0.5166], ["O", 0.53, 0.0374, 0.6262], ["O", 0.4809, 0.4884, 0.5831], ["O", 0.1877, 0.8702, 0.8424], ["O", 0.5404, 0.9752, 0.0361], ["Ti", 0.1732, 0.7524, 0.9388], ["Ti", 0.5965, 0.0978, 0.3024], ["Ti", 0.5919, 0.4598, 0.1582], ["O", 0.2354, 0.8242, 0.3447], ["O", 0.0536, 0.8848, 0.4534], ["O", 0.6768, 0.3607, 0.5094], ["O", 0.8778, 0.7953, 0.5495], ["Ti", 0.2094, 0.0204, 0.8767], ["O", 0.9367, 0.1545, 0.7609], ["Si", 0.4836, 0.9987, 0.9145], ["O", 0.6506, 0.5817, 0.2287], ["O", 0.4595, 0.2, 0.4088], ["O", 0.5678, 0.2484, 0.6862], ["O", 0.5236, 0.3943, 0.2802], ["O", 0.3152, 0.5835, 0.1363], ["Ti", 0.8049, 0.4178, 0.9877], ["Si", 0.9392, 0.3784, 0.3786], ["O", 0.6132, 0.6813, 0.8411], ["Ti", 0.5431, 0.9289, 0.5208], ["Ti", 0.1654, 0.4179, 0.8501], ["Si", 0.3387, 0.4597, 0.0798], ["O", 0.0327, 0.7829, 0.0024], ["O", 0.3017, 0.1932, 0.5725], ["Ti", 0.447, 0.6329, 0.5421], ["Ti", 0.1579, 0.31, 0.2368], ["O", 0.5092, 0.1755, 0.1989], ["Si", 0.7537, 0.2569, 0.4667], ["O", 0.4442, 0.6999, 0.6838], ["O", 0.8898, 0.6432, 0.7696], ["Ti", 0.8399, 0.9573, 0.2265], ["Ti", 0.4268, 0.2806, 0.2714], ["O", 0.9349, 0.169, 0.9879], ["O", 0.234, 0.7997, 0.0727], ["O", 0.4142, 0.8464, 0.2105], ["Ti", 0.5556, 0.8603, 0.1438], ["Si", 0.9253, 0.9119, 0.4951], ["O", 0.0495, 0.4573, 0.7109], ["O", 0.3155, 0.3541, 0.1696], ["Si", 0.1031, 0.7967, 0.3594], ["O", 0.2715, 0.2492, 0.346], ["O", 0.1131, 0.0439, 0.9935], ["O", 0.6721, 0.4625, 0.7396], ["Ti", 0.7296, 0.6002, 0.7831], ["Si", 0.5961, 0.1184, 0.7174], ["O", 0.3429, 0.6959, 0.9272], ["Si", 0.9877, 0.5006, 0.1739], ["Si", 0.9437, 0.2381, 0.87], ["Si", 0.063, 0.3997, 0.5839], ["O", 0.301, 0.6337, 0.4985], ["O", 0.9268, 0.4853, 0.2962], ["O", 0.1275, 0.5999, 0.8658], ["O", 0.0515, 0.3063, 0.3471], ["Si", 0.1674, 0.6129, 0.5102], ["O", 0.1943, 0.1183, 0.7551], ["O", 0.0986, 0.6661, 0.403], ["Ti", 0.4714, 0.7334, 0.8301], ["O", 0.7524, 0.6793, 0.4097], ["O", 0.4189, 0.8421, 0.4966], ["O", 0.5514, 0.0947, 0.8442], ["O", 0.9511, 0.0457, 0.1667], ["Si", 0.8541, 0.1132, 0.6586], ["O", 0.9149, 0.0092, 0.5918], ["O", 0.3509, 0.0377, 0.9281], ["O", 0.6951, 0.0161, 0.2118], ["O", 0.9744, 0.6308, 0.143], ["O", 0.6836, 0.1513, 0.4145], ["O", 0.7705, 0.5492, 0.9331], ["O", 0.7166, 0.6538, 0.6317], ["Ti", 0.363, 0.8991, 0.3609], ["O", 0.1004, 0.27, 0.6051], ["O", 0.1157, 0.4506, 0.186], ["O", 0.1048, 0.2063, 0.1406], ["O", 0.9305, 0.4267, 0.0748], ["O", 0.2616, 0.4337, 0.9686], ["O", 0.3044, 0.0361, 0.406]]}, "structure_after_r2scan": {"lattice_angstrom": [[12.345, 0.298, -0.094], [0.298, 11.749, -0.277], [-0.094, -0.277, 11.129]], "sites_fractional": [["O", 0.9306, 0.375, 0.5149], ["Si", 0.9981, 0.7653, 0.1338], ["O", 0.0918, 0.6504, 0.6202], ["O", 0.0655, 0.3186, 0.8893], ["Ti", 0.3587, 0.7172, 0.0829], ["Si", 0.2085, 0.2115, 0.6728], ["O", 0.6981, 0.3723, 0.094], ["O", 0.8743, 0.9728, 0.3778], ["Si", 0.0552, 0.1216, 0.074], ["O", 0.4967, 0.761, 0.0338], ["O", 0.4929, 0.6643, 0.4148], ["O", 0.6163, 0.7641, 0.2523], ["Ti", 0.615, 0.3975, 0.636], ["O", 0.891, 0.8527, 0.1387], ["O", 0.6644, 0.8924, 0.4992], ["O", 0.0805, 0.8146, 0.2387], ["Si", 0.607, 0.6582, 0.342], ["Si", 0.7309, 0.7735, 0.5372], ["O", 0.5492, 0.9846, 0.2837], ["O", 0.8109, 0.1786, 0.5548], ["O", 0.8447, 0.3327, 0.8752], ["O", 0.2443, 0.3295, 0.7431], ["O", 0.8163, 0.2727, 0.3449], ["O", 0.5146, 0.8816, 0.8416], ["O", 0.472, 0.4398, 0.0718], ["Si", 0.3149, 0.1532, 0.4351], ["Ti", 0.0203, 0.5995, 0.7454], ["O", 0.7477, 0.0955, 0.752], ["O", 0.1246, 0.4527, 0.495], ["O", 0.574, 0.0894, 0.6126], ["O", 0.4939, 0.4849, 0.6046], ["O", 0.1964, 0.8602, 0.8267], ["O", 0.5492, 0.993, 0.0589], ["Ti", 0.1829, 0.7441, 0.9252], ["Ti", 0.6149, 0.0967, 0.2087], ["Ti", 0.5808, 0.4138, 0.1806], ["O", 0.2425, 0.8118, 0.4053], ["O", 0.0466, 0.8684, 0.4701], ["O", 0.6587, 0.3305, 0.4944], ["O", 0.8579, 0.7955, 0.5182], ["Ti", 0.2263, 0.0071, 0.8756], ["O", 0.945, 0.1731, 0.7497], ["Si", 0.4976, 0.0002, 0.9196], ["O", 0.6238, 0.546, 0.2533], ["O", 0.4421, 0.1683, 0.4054], ["O", 0.6074, 0.2796, 0.7369], ["O", 0.4865, 0.4067, 0.33], ["O", 0.3192, 0.5841, 0.1435], ["Ti", 0.7972, 0.433, 0.9952], ["Si", 0.9197, 0.3512, 0.3698], ["O", 0.5847, 0.6411, 0.8315], ["Ti", 0.5709, 0.0095, 0.4698], ["Ti", 0.1666, 0.4164, 0.8547], ["Si", 0.3411, 0.4537, 0.0912], ["O", 0.0477, 0.7582, 0.0001], ["O", 0.2974, 0.1596, 0.5775], ["Ti", 0.4264, 0.6137, 0.5504], ["Ti", 0.1547, 0.3185, 0.2488], ["O", 0.5378, 0.2358, 0.1904], ["Si", 0.7376, 0.2254, 0.4458], ["O", 0.4243, 0.7128, 0.6768], ["O", 0.887, 0.6452, 0.7718], ["Ti", 0.877, 0.99, 0.2172], ["Ti", 0.4186, 0.2883, 0.2929], ["O", 0.9579, 0.1696, 0.9884], ["O", 0.238, 0.8043, 0.0659], ["O", 0.3987, 0.8333, 0.2194], ["Ti", 0.5348, 0.8567, 0.1616], ["Si", 0.9217, 0.9085, 0.4959], ["O", 0.039, 0.4445, 0.7077], ["O", 0.3105, 0.3575, 0.185], ["Si", 0.1162, 0.7879, 0.3749], ["O", 0.2647, 0.2649, 0.3672], ["O", 0.1341, 0.0327, 0.9969], ["O", 0.7191, 0.4913, 0.6872], ["Ti", 0.7314, 0.6204, 0.778], ["Si", 0.6207, 0.1415, 0.7403], ["O", 0.3375, 0.6809, 0.9148], ["Si", 0.9777, 0.5084, 0.1913], ["Si", 0.9526, 0.2502, 0.8742], ["Si", 0.0496, 0.377, 0.5759], ["O", 0.285, 0.5862, 0.518], ["O", 0.9081, 0.4714, 0.3054], ["O", 0.1324, 0.5853, 0.8613], ["O", 0.0323, 0.2852, 0.3277], ["Si", 0.1555, 0.5863, 0.5067], ["O", 0.1911, 0.1116, 0.7643], ["O", 0.1079, 0.6522, 0.3915], ["Ti", 0.4716, 0.7337, 0.8357], ["O", 0.7027, 0.6696, 0.4416], ["O", 0.4438, 0.9321, 0.4797], ["O", 0.555, 0.101, 0.8542], ["O", 0.9968, 0.0623, 0.1816], ["Si", 0.8535, 0.1093, 0.6695], ["O", 0.911, 0.9916, 0.6159], ["O", 0.3658, 0.0252, 0.9276], ["O", 0.7509, 0.0618, 0.163], ["O", 0.9648, 0.6431, 0.1767], ["O", 0.6643, 0.127, 0.3811], ["O", 0.7582, 0.5637, 0.9347], ["O", 0.706, 0.7389, 0.6707], ["Ti", 0.3457, 0.9027, 0.3661], ["O", 0.1019, 0.2503, 0.5934], ["O", 0.1031, 0.4594, 0.2059], ["O", 0.135, 0.2189, 0.1257], ["O", 0.9257, 0.4467, 0.0734], ["O", 0.268, 0.4274, 0.9724], ["O", 0.2726, 0.0405, 0.3626]]}, "notes_on_the_results": {"known_limit": "Against 12 measured cases on GaN and SiC, ten of this method's conduction edges were within about 0.8 eV, as often high as low. MgO's was about 3 eV too low, and that of an oxide of Al and Ti 1.5 eV too high. So a change in the barrier for electrons between insulators was no better than predicting none. "}, "run_times": ["r²SCAN and HSE06 on the channel's crystal in our DFT code (8 atoms): 8 s on 16 vCPUs (Intel Xeon).", "melt, quench and vibrations of the glass with PET-MAD, 6 runs (108 atoms): 1,523 to 1,794 s each on 4 vCPUs (AMD EPYC).", "r²SCAN relaxation of the glass in our DFT code, 6 runs (108 atoms): 120 to 545 s each on 16 vCPUs (AMD EPYC, Intel Xeon).", "levels of the glass in our DFT code, once with HSE06 and twice with dielectric-dependent PBE0, 6 runs (108 atoms): 301 to 599 s each on 16 vCPUs (AMD EPYC, Intel Xeon).", "melt and quench of the insulator on the channel with PET-MAD, 10 runs (282 atoms): 758 to 1,489 s each on 16 vCPUs (AMD EPYC, Intel Xeon).", "r²SCAN relaxation of the stack in our DFT code, 10 runs (378 atoms): 157 to 323 s each on 16 vCPUs (AMD EPYC, Intel Xeon)."]}